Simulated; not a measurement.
{"step": "Al(N(CH3)2)3* → Al(N(CH3)2)2* + N(CH3)2*", "face": "γ-TiAl(110)", "about": "Part of a network of reactions for the thermal atomic layer deposition of TiAl on itself. The slab was cut from the crystal at rev-vdW-DF2's lattice (a = 2.808, c = 4.064 Å), and is 8.4 Å thick, with its lowest 57% of atoms held and Al outermost. Its indices are those of the usual four-atom cell, whose a is √2 times that one. In rev-vdW-DF2 it had the lowest surface energy, by only 1 to 3%, of 8 endings of 5 low-index faces that aren't polar, each in its smallest cell, at chemical potentials midway between those of the film's equilibria with its two neighbouring solids. In rev-vdW-DF2's tests of this slab with Cl, CO and an adatom, a finer k-mesh than the energies' moved an energy of adsorption by up to 0.02 eV (1.3%), a wider cell (where the site was the same) by 0.02 eV (1.4%), and more held layers by 0.09 eV (6.0%), where the percentages are of those energies' mean size. The film is taken to be this form of the crystal, though it may grow in another, or be amorphous. The clean slab has no moment in rev-vdW-DF2, but r²SCAN+rVV10 has a magnetic state that is 5 meV an atom lower, which isn't used.", "method": "Plane-wave PAW DFT in our DFT code. rev-vdW-DF2 made the structures and vibrations, from starts that learned potentials proposed, and r²SCAN+rVV10, optB88-vdW and RPBE are single points on those structures. optB88-vdW is close kin to rev-vdW-DF2, so their agreement shows little, and RPBE has no dispersion, so it binds large fragments too weakly. A star marks what is adsorbed. Each fragment is alone in its cell on a clean face, where a film that grows is crowded and rough. Energies are electronic, with no zero-point energy unless they say so. The slab is Al64Ti48, with its lowest 64 atoms held, in a cell of 1.83 nm² by 27.5 Å, with a dipole correction. Its k-mesh is 2×2 shifted for structures and 2×2 shifted for energies, which are extrapolated from a Gaussian smearing of 0.2 eV. Each energy had a search for lower electronic states. rev-vdW-DF2's also tested for a magnet, and the other methods have spin only where it found one. Wavenumbers are with the slab held still, so by the reduced mass the stretch of a bond to one of its atoms is too low, by up to about half where that atom is much the lighter. Reactants and products are each at their lowest found, and apart, from runs that aren't among those timed here. For a metal complex that any cycle doses, a whole silane, H2, O2, O3 and N2O, that is only among the forms in which it lands from the gas. Free molecules and solids were relaxed in rev-vdW-DF2 too, in cells and meshes of their own, and each method has one cutoff for them and the slab. Atoms count as bonded within 1.22 times the sum of their covalent radii plus 0.1 Å, and hollows of different stacking aren't told apart.", "search": "The learned potential PET-MAD began 18 scans and 40 guesses with the bonds half made, and refined the lowest, which it also tried at 24 other places. Another learned potential climbed from 32 copies of the lowest tops. DFT tried 2 of the lowest paths, and a lower one may exist. Moves between sites and conformers are taken to be faster than the step. One calculator jumped between all these structures, which is the likely cause of any warning on its trajectory's energy.", "known_errors": ["Against 15 barriers of small molecules on Ru, Rh, Ir and NiAl, derived from measurements (three are those of functionals that match molecular beams, one of them RPBE), the mean absolute error was 0.41 eV (46% of the mean size) in rev-vdW-DF2, 0.50 (55%) in r²SCAN+rVV10, 0.35 (39%) in optB88-vdW and 0.16 (18%) in RPBE. On average rev-vdW-DF2 put the 7 from the gas 0.56 eV (77%) too low, the 5 splittings on the surface 0.29 eV (31%) too low and the 3 recombinations 0.28 eV (22%) too high. In rev-vdW-DF2, 29 differences between them of over 0.2 eV (0.87 on average) were 58% off, and 86% had the right sign. So rev-vdW-DF2 missed our pass mark (0.2 eV and 25%, with differences under 50% off and 85% right in sign). RPBE met it. Trends between faces are barely tested. No measured case had a halogen, a precursor or a large ligand, or was on Mo or a silicide.", "In all 26 whole reactions that were checked against tabulated enthalpies (of metal halides, carbonyls and RuO₄), all four methods put the way from the gaseous precursor to the film too far uphill, by a mean 1.6 to 1.9 eV a molecule (47% to 57% of the mean size). Their spread doesn't show this error, and how it's shared among the steps is unknown.", "A random 162 steps were searched again on PET-MAD alone, about three times as hard and from another seed. In rev-vdW-DF2 its top was over 0.1 eV lower (about 14% of a typical barrier) in 24, and that much higher in 11. Only 10 of the lower ones were converged saddles that lead to the products, and those were at most 0.5 eV lower.", "As a test of the program alone, VASP made r²SCAN+rVV10 single points on the same structures for 1099 steps of smaller fragments without spin. Its barriers differed from our DFT code's by a mean 0.004 eV (0.6% of their mean size), and by at most 0.03."], "outcome": "The top is a saddle that was converged on DFT's forces, with a negative curvature along its mode. DFT relaxations from its two sides gave the structures before and after it. Those could stop at 0.05 eV/Å, so either may be a shelf and no true minimum.", "top_above_the_reactants_eV": {"rev-vdW-DF2": 0.6, "r²SCAN+rVV10": 0.66, "optB88-vdW": 0.62, "RPBE": 0.61, "range": "0.06 eV, 10% of their mean size (0.06 eV without RPBE)"}, "top_above_the_free_molecule_eV": {"rev-vdW-DF2": -2.11, "r²SCAN+rVV10": -2.25, "optB88-vdW": -2.13, "RPBE": -0.42, "range": "1.83 eV, 106% of their mean size (0.14 eV without RPBE)", "signs": "agree"}, "reaction_energy_eV": {"rev-vdW-DF2": -0.35, "r²SCAN+rVV10": -0.31, "optB88-vdW": -0.3, "RPBE": -0.44, "range": "0.14 eV, 40% of their mean size (0.05 eV without RPBE)", "signs": "agree"}, "rates": {"about": "By transition-state theory, at kT/h over the highest in free energy of the top and the two sides, with no tunnelling, diffusion or count of equivalent paths. Where two fragments meet, a constant is per site, and is to be multiplied by both coverages. The adsorbate's atoms vibrate harmonically on a rigid slab, with imaginary modes and those under 50 cm⁻¹ raised to that, which understates the entropy of what is loosely bound.", "°C": [200, 300, 400], "forward": {"rev-vdW-DF2_zero_point_change_to_the_top_eV": -0.01, "rev-vdW-DF2_prefactor_over_the_top_at_300_°C_per_s": "2.1e+12", "log10_rate_constant_per_s": {"rev-vdW-DF2": [6.1, 7.2, 8.0], "r²SCAN+rVV10": [5.4, 6.6, 7.5], "optB88-vdW": [5.8, 6.9, 7.8], "RPBE": [5.9, 7.1, 7.9], "range": [0.7, 0.6, 0.5], "range_without_RPBE": [0.7, 0.6, 0.5]}}, "backward": {"rev-vdW-DF2_zero_point_change_to_the_top_eV": 0.0, "rev-vdW-DF2_prefactor_over_the_top_at_300_°C_per_s": "1.6e+12", "log10_rate_constant_per_s": {"rev-vdW-DF2": [2.1, 3.9, 5.1], "r²SCAN+rVV10": [1.9, 3.7, 4.9], "optB88-vdW": [2.4, 4.1, 5.3], "RPBE": [1.0, 3.0, 4.3], "range": [1.4, 1.1, 1.0], "range_without_RPBE": [0.5, 0.4, 0.4]}}, "from_the_gas": {"about": "Of an ideal gas that is trapped at every collision, and then either leaves or takes this step, on 15 sites a nm².", "collisions_per_site_and_s_at_10_Pa": [6400.0, 5800.0, 5400.0], "log10_chance_per_collision": {"rev-vdW-DF2": [0.0, 0.0, 0.0], "r²SCAN+rVV10": [0.0, 0.0, 0.0], "optB88-vdW": [0.0, 0.0, 0.0], "RPBE": [-3.6, -4.2, -4.6], "range": [3.6, 4.2, 4.6], "range_without_RPBE": [0.0, 0.0, 0.0]}}}, "in_rev-vdW-DF2": {"apart": {"Al(N(CH3)2)3*": "Al to 4 Al and 1 Ti; N to 1 Al (×2)", "Al(N(CH3)2)2*": "Al to 4 Al and 1 Ti; N to 1 Al (×2)", "N(CH3)2*": "N to 2 Al"}, "along_the_path": {"before": {"eV_against_the_top_on_the_structures_mesh": -0.35, "parting_Al1–N24_Å": 2.01, "bonded": "Al to 3 Al and 1 Ti; N to 1 Al (×3)"}, "top": {"eV_against_the_top_on_the_structures_mesh": 0.0, "parting_Al1–N24_Å": 2.9, "bonded": "Al to 3 Al and 1 Ti; N to 1 Al (×3)"}, "after": {"eV_against_the_top_on_the_structures_mesh": -0.74, "parting_Al1–N24_Å": 4.17, "bonded": "Al to 2 Al and 2 Ti; N to 1 Al (×2); N to 2 Al"}}, "at_the_top": {"bonds_to_the_slab_Å": {"Al1–Al(s)": [2.6, 2.71, 2.93], "Al1–Ti(s)": [2.68], "N6–Al(s)": [2.07], "N15–Al(s)": [2.11], "N24–Al(s)": [1.91]}, "own_bonds_Å": {"Al1–N6": 1.97, "C2–N6": 1.48, "N6–C7": 1.48, "Al1–N15": 1.98, "C11–N15": 1.48, "N15–C16": 1.48, "C20–N24": 1.46, "N24–C25": 1.46}, "bader_charge_e": -1.6, "bader_charges_e": {"Al1": 1.03, "C2": 0.29, "N6": -1.51, "C7": 0.31, "C11": 0.3, "N15": -1.49, "C16": 0.3, "C20": 0.33, "N24": -1.35, "C25": 0.32}, "work_function_eV": {"clean": 4.27, "with_it": 3.6}, "d_band_centre_of_the_bonded_atoms_when_clean_eV": 1.13, "largest_move_of_a_slab_atom_Å": 0.32, "wavenumbers_cm-1": "82i 69 86 95 106 123 144 150 169 176 188 197 222 228 229 252 258 268 275 285 295 350 357 366 373 399 431 484 508 527 882 899 911 1011 1021 1033 1068 1071 1074 1083 1101 1109 1112 1129 1131 1193 1202 1206 1378 1379 1382 1399 1403 1406 1410 1415 1417 1428 1431 1435 1437 1440 1447 1451 1456 1461 2816 2834 2867 2875 2889 2891 2899 2902 2929 2948 2950 2952 2957 2970 2981 2995 3017 3091", "structure_Å": "Al1 0.00 0.00 1.42; C2 1.21 -2.35 2.69; H3 1.20 -3.46 2.68; H4 2.07 -2.02 2.10; H5 1.36 -2.04 3.74; N6 -0.05 -1.83 2.15; C7 -1.14 -2.36 3.00; H8 -2.11 -2.22 2.51; H9 -1.16 -1.88 3.99; H10 -0.99 -3.45 3.14; C11 2.50 0.59 3.06; H12 2.97 -0.27 2.57; H13 2.14 0.29 4.06; H14 3.28 1.37 3.20; N15 1.40 1.14 2.23; C16 0.94 2.37 2.90; H17 0.60 2.15 3.93; H18 1.75 3.12 2.94; H19 0.10 2.83 2.36; C20 -2.70 1.52 2.70; H21 -3.69 2.05 2.70; H22 -2.35 1.52 3.75; H23 -2.02 2.14 2.10; N24 -2.80 0.17 2.17; C25 -3.80 -0.56 2.95; H26 -4.77 -0.01 2.96; H27 -3.48 -0.67 4.01; H28 -4.00 -1.55 2.53; Ti(s) -0.40 0.40 -1.20; Al(s) -2.69 -0.24 0.30; Al(s) -0.43 -2.24 0.16; Al(s) 1.99 1.39 0.22"}}, "notes": ["Whatever has over nine atoms other than H is in a wider cell than the rest. Each energy is taken against its own cell's clean slab."], "run_times": ["a search for a fragment's poses with the learned potential PET-MAD (140 atoms): 1,381 s on 16 vCPUs (AMD EPYC).", "a search for a step's saddles with the learned potential PET-MAD (140 atoms): 1,917 s on 16 vCPUs (Intel Xeon).", "rev-vdW-DF2 search for a saddle and its ends in our DFT code, with the learned potential PET-MAD choosing the steps (140 atoms): 1,577 s on 16 vCPUs (Intel Xeon).", "rev-vdW-DF2 relaxation of a slab in our DFT code (112 atoms): 58 s on 16 vCPUs (AMD EPYC).", "rev-vdW-DF2 single point on a slab in our DFT code, with a search for lower electronic states, 3 runs (112 to 140 atoms): 32 to 806 s each on 16 vCPUs (AMD EPYC, Intel Xeon).", "r²SCAN+rVV10 single point on a slab in our DFT code, with a search for lower electronic states, 2 runs (112 to 140 atoms): 96 to 139 s each on 16 vCPUs (AMD EPYC).", "optB88-vdW single point on a slab in our DFT code, with a search for lower electronic states, 2 runs (112 to 140 atoms): 53 to 63 s each on 16 vCPUs (AMD EPYC).", "RPBE single point on a slab in our DFT code, with a search for lower electronic states, 2 runs (112 to 140 atoms): 35 to 88 s each on 16 vCPUs (AMD EPYC, Intel Xeon).", "searches for saddles and their ends with a learned potential, and not DFT (140 atoms): 16 s on one shared H100.", "rev-vdW-DF2 force constants of an adsorbate by finite differences in our DFT code, 5 runs (140 atoms): 851 to 2,465 s each on 16 vCPUs (AMD EPYC, Intel Xeon)."]}